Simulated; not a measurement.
{"formula": "Sr2Pt7Al12", "space_group": "P-6", "property": "plasma frequency and Fermi velocity", "method": {"name": "r²SCAN", "program": "The DFT code and BoltzTraP2 26.3.1", "known_error": "In our tests on 28 metals, its plasma frequencies missed the measured ones by 13% in the median and were mostly too high, most of all in the magnets Fe and FeSn, at 1.7 and 2.6 times the measured."}, "notes": ["BoltzTraP2 interpolated the bands from 464 irreducible k-points. The sums over the Fermi surface are at 300 K, without spin–orbit coupling. The plasma frequency is Drude's, unscreened. All electrons are taken to have one mean free path λ, which isn't calculated. Correlations that make electrons heavier are left out."], "structure": {"cell": {"a": 10.008, "c": 4.183}, "sites": [["Sr", "1a", 0, 0, 0], ["Sr", "1d", "1/3", "2/3", 0.5], ["Pt", "1e", "2/3", "1/3", 0], ["Pt", "3j", 0.0247, 0.447, 0], ["Pt", "3k", 0.2519, 0.2405, 0.5], ["Al", "3j", 0.1415, 0.7536, 0], ["Al", "3j", 0.3792, 0.2053, 0], ["Al", "3k", 0.0194, 0.2802, 0.5], ["Al", "3k", 0.5414, 0.4178, 0.5]], "relaxed_in": "r²SCAN", "starting_structure": "a calculated one from the Alexandria database"}, "values": {"plasma_frequency_eV": 3.59, "rms_fermi_velocity_1e5_m_per_s": 4.92, "resistivity_times_mean_free_path_1e-16_ohm_m2": 20.4, "lowest_plasma_frequency_eV": 2.37, "highest_plasma_frequency_eV": 5.25, "resistivity_times_mean_free_path_along_best_axis_1e-16_ohm_m2": 10.8, "resistivity_times_mean_free_path_along_worst_axis_1e-16_ohm_m2": 36.8}, "ground_state": {"method": "r²SCAN", "program": "dft", "energy_above_hull_meV_per_atom": 14, "magnetic_order": "none"}, "notes_on_the_results": {"notes": ["The plasma frequency is 2.37 eV in the ab plane and 5.25 along c, with a root mean square of 3.59. On their own k-mesh, these sums have 0.35 states per eV and atom at the Fermi level.", "The resistivity times λ is 36.8 × 10⁻¹⁶ Ω m² in the ab plane and 10.8 along c, with a harmonic mean of 20.4."]}, "run_times": {"this_property": ["r²SCAN single point with band energies, 7 runs (21 atoms, 160 k-points): from 13 s (bands at 30 k-points) to 67 s (bands at 464 k-points) on 16 vCPUs (AMD EPYC), summing to 4.9 min.", "BoltzTraP2, band interpolation and Boltzmann transport, 4 runs (21 atoms): from 3 s (11 bands, 30 irreducible k-points) to 5 s (12 bands, 464 irreducible k-points) on 4 vCPUs (Intel Xeon), summing to 14 s.", "Together these used 80 vCPU-minutes."]}}